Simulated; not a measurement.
{"formula": "Sr3IrO6", "space_group": "R-3", "property": "infrared spectrum", "method": {"name": "r²SCAN, from the harmonic vibrations at Γ and the Born charges, with those charges from Berry phases, and with the electronic permittivity in HSE06", "program": "dft", "known_error": "In our tests of r²SCAN on 200 measured infrared and Raman lines of 41 crystals, half of the frequencies were within 1.6% and nine in ten within 7%, soft ones worst, but no intensity was compared with a measurement; none of those tests was on a magnet."}, "notes": ["In our tests HSE06's electronic permittivity was 5% below the measured one in MnO, and 7 to 25% below PBEsol+U's in four oxides.", "By symmetry, the optical modes are 9Ag + 9Eg, seen in Raman spectra alone; and 10Au + 10Eu, seen in infrared spectra alone.", "Only a few kinds of bond are examined in naming a mode's motion, so it may also stretch others.", "The lines are at their harmonic, transverse frequencies. Stability away from Γ wasn't calculated. Intensities are areas, averaged over directions and for a mole of the formula as it's written. A relative one has the largest as 100, and is null where symmetry forbids the line. Brackets give the direction of the field that is absorbed. Only the main shares of the kinetic energy are given.", "The values leave out spin–orbit coupling.", "The remaining notes are on the crystal's structure and ground state.", "With spin–orbit coupling a gap in r²SCAN is usually too narrow, so it needn't be nearer the real one than the gap without.", "The magnetic orders were compared without spin–orbit coupling, which is strong on Ir, and can change which is lowest.", "r²SCAN can choose the wrong magnetic order, or give one to a crystal that really has none."], "caution": "Some of these results are doubtful; see the notes after them.", "structure": {"cell": {"a": 9.841, "c": 11.389}, "sites": [["Sr", "18f", 0.0409, 0.27, 0.2039], ["Ir", "3a", 0, 0, 0], ["Ir", "3b", 0, 0, 0.5], ["O", "18f", 0.0261, 0.1724, 0.9014], ["O", "18f", 0.0255, 0.1768, 0.4059]], "relaxed_in": "r²SCAN", "starting_structure": "a calculated one from the Alexandria database"}, "values": {"infrared_active_lines": 20, "strongest_line_cm-1": 533, "its_intensity_km_per_mol": 2504, "total_intensity_km_per_mol": 8532, "highest_polar_longitudinal_frequency_cm-1": 678, "lines": [{"frequency_cm-1": 86, "symmetry": "Au (∥ c)", "relative_intensity": 0, "raman_active": false, "kinetic_energy": "Ir 44%, Sr 42%"}, {"frequency_cm-1": 91, "symmetry": "Eu (⊥ c)", "relative_intensity": 0, "raman_active": false, "kinetic_energy": "Sr 62%, Ir 28%"}, {"frequency_cm-1": 115, "symmetry": "Eu (⊥ c)", "relative_intensity": 0, "raman_active": false, "kinetic_energy": "Sr 61%, Ir 29%"}, {"frequency_cm-1": 118, "symmetry": "Ag", "relative_intensity": null, "raman_active": true, "kinetic_energy": "Sr 97%"}, {"frequency_cm-1": 122, "symmetry": "Eg", "relative_intensity": null, "raman_active": true, "kinetic_energy": "Sr 98%"}, {"frequency_cm-1": 130, "symmetry": "Ag", "relative_intensity": null, "raman_active": true, "kinetic_energy": "Sr 94%"}, {"frequency_cm-1": 131, "symmetry": "Au (∥ c)", "relative_intensity": 0, "raman_active": false, "kinetic_energy": "Sr 75%, Ir 18%"}, {"frequency_cm-1": 149, "symmetry": "Eg", "relative_intensity": null, "raman_active": true, "kinetic_energy": "Sr 95%"}, {"frequency_cm-1": 164, "symmetry": "Au (∥ c)", "relative_intensity": 6, "raman_active": false, "kinetic_energy": "Ir 47%, Sr 46%"}, {"frequency_cm-1": 171, "symmetry": "Eu (⊥ c)", "relative_intensity": 16, "raman_active": false, "kinetic_energy": "Sr 65%, Ir 22%"}, {"frequency_cm-1": 175, "symmetry": "Ag", "relative_intensity": null, "raman_active": true, "kinetic_energy": "Sr 75%, O 25%"}, {"frequency_cm-1": 184, "symmetry": "Eg", "relative_intensity": null, "raman_active": true, "kinetic_energy": "Sr 75%, O 25%"}, {"frequency_cm-1": 184, "symmetry": "Eu (⊥ c)", "relative_intensity": 11, "raman_active": false, "kinetic_energy": "Sr 53%, Ir 38%"}, {"frequency_cm-1": 190, "symmetry": "Au (∥ c)", "relative_intensity": 6, "raman_active": false, "kinetic_energy": "Sr 81%"}, {"frequency_cm-1": 215, "symmetry": "Eg", "relative_intensity": null, "raman_active": true, "kinetic_energy": "O 78%, Sr 22%", "motion": "turns IrO₆ groups"}, {"frequency_cm-1": 230, "symmetry": "Eg", "relative_intensity": null, "raman_active": true, "kinetic_energy": "O 93%", "motion": "turns IrO₆ groups"}, {"frequency_cm-1": 231, "symmetry": "Ag", "relative_intensity": null, "raman_active": true, "kinetic_energy": "O 75%, Sr 25%", "motion": "turns IrO₆ groups"}, {"frequency_cm-1": 292, "symmetry": "Ag", "relative_intensity": null, "raman_active": true, "kinetic_energy": "O 95%", "motion": "turns IrO₆ groups"}, {"frequency_cm-1": 299, "symmetry": "Eu (⊥ c)", "relative_intensity": 0, "raman_active": false, "kinetic_energy": "O 93%", "motion": "bends IrO₆ groups"}, {"frequency_cm-1": 321, "symmetry": "Eu (⊥ c)", "relative_intensity": 0, "raman_active": false, "kinetic_energy": "O 97%", "motion": "bends IrO₆ groups"}, {"frequency_cm-1": 330, "symmetry": "Au (∥ c)", "relative_intensity": 0, "raman_active": false, "kinetic_energy": "O 95%", "motion": "bends IrO₆ groups"}, {"frequency_cm-1": 352, "symmetry": "Au (∥ c)", "relative_intensity": 22, "raman_active": false, "kinetic_energy": "O 86%", "motion": "bends IrO₆ groups"}, {"frequency_cm-1": 364, "symmetry": "Au (∥ c)", "relative_intensity": 3, "raman_active": false, "kinetic_energy": "O 94%", "motion": "bends IrO₆ groups"}, {"frequency_cm-1": 372, "symmetry": "Ag", "relative_intensity": null, "raman_active": true, "kinetic_energy": "O 98%", "motion": "bends IrO₆ groups"}, {"frequency_cm-1": 377, "symmetry": "Eu (⊥ c)", "relative_intensity": 81, "raman_active": false, "kinetic_energy": "O 78%, Ir 20%", "motion": "bends IrO₆ groups"}, {"frequency_cm-1": 381, "symmetry": "Ag", "relative_intensity": null, "raman_active": true, "kinetic_energy": "O 99%", "motion": "bends IrO₆ groups"}, {"frequency_cm-1": 387, "symmetry": "Eg", "relative_intensity": null, "raman_active": true, "kinetic_energy": "O 99%", "motion": "bends IrO₆ groups"}, {"frequency_cm-1": 391, "symmetry": "Au (∥ c)", "relative_intensity": 4, "raman_active": false, "kinetic_energy": "O 89%", "motion": "bends IrO₆ groups"}, {"frequency_cm-1": 423, "symmetry": "Eg", "relative_intensity": null, "raman_active": true, "kinetic_energy": "O 99%", "motion": "bends IrO₆ groups"}, {"frequency_cm-1": 423, "symmetry": "Eu (⊥ c)", "relative_intensity": 4, "raman_active": false, "kinetic_energy": "O 89%", "motion": "bends IrO₆ groups"}, {"frequency_cm-1": 527, "symmetry": "Eg", "relative_intensity": null, "raman_active": true, "kinetic_energy": "O 100%", "motion": "stretches Ir–O antisymmetrically"}, {"frequency_cm-1": 527, "symmetry": "Au (∥ c)", "relative_intensity": 11, "raman_active": false, "kinetic_energy": "O 88%", "motion": "stretches Ir–O antisymmetrically"}, {"frequency_cm-1": 533, "symmetry": "Eu (⊥ c)", "relative_intensity": 100, "raman_active": false, "kinetic_energy": "O 93%", "motion": "stretches Ir–O antisymmetrically"}, {"frequency_cm-1": 544, "symmetry": "Au (∥ c)", "relative_intensity": 52, "raman_active": false, "kinetic_energy": "O 93%", "motion": "stretches Ir–O antisymmetrically"}, {"frequency_cm-1": 566, "symmetry": "Eu (⊥ c)", "relative_intensity": 23, "raman_active": false, "kinetic_energy": "O 91%", "motion": "stretches Ir–O antisymmetrically"}, {"frequency_cm-1": 581, "symmetry": "Eg", "relative_intensity": null, "raman_active": true, "kinetic_energy": "O 100%", "motion": "stretches Ir–O antisymmetrically"}, {"frequency_cm-1": 683, "symmetry": "Ag", "relative_intensity": null, "raman_active": true, "kinetic_energy": "O 100%", "motion": "stretches Ir–O symmetrically"}, {"frequency_cm-1": 703, "symmetry": "Ag", "relative_intensity": null, "raman_active": true, "kinetic_energy": "O 100%", "motion": "stretches Ir–O symmetrically"}]}, "ground_state": {"method": "r²SCAN", "program": "dft", "energy_above_hull_meV_per_atom": 38, "magnetic_order": "ferrimagnetic"}, "notes_on_the_results": {"notes": ["The second strongest line, at 377 cm⁻¹, is 81% as strong as the strongest, so a small error could make them change places.", "The Born charges, as means over directions and each element's atoms, are 2.61 for Sr, 5.96 for Ir and −2.30 for O. A line's dipole needn't follow from the mean Born charges, since their principal values run from 2.04 to 3.05 for Sr and from −3.96 to −1.34 for O.", "The remaining notes are on the crystal's structure and ground state.", "The crystal lies 38 meV per atom above another structure of this formula, one built by analogy with a form of Sr₃WO₆, in space group P1.", "Its opposed Ir moments are equal, as in an antiferromagnet, and it counts as ferrimagnetic only because no symmetry relates their sites.", "Without a U, the gap in r²SCAN of a compound with moments on an open d shell can be several times too narrow."]}, "run_times": {"this_property": ["r²SCAN finite-difference Γ-point phonons with their ground state (20 atoms, 81 k-points, spin-polarised): 9.7 min on 16 vCPUs (Intel Xeon).", "r²SCAN single point with Berry-phase polarisation, 21 runs (20 atoms, 6×6×6 k-mesh, spin-polarised): 31 s to 2.9 min each on 16 vCPUs, summing to 36 min.", "HSE06 single point (20 atoms, 32 k-points, spin-polarised): 90 s on 16 vCPUs (Intel Xeon).", "HSE06 DFPT permittivity and Born charges with their ground state (20 atoms, 32 k-points, further k-points of its own for the field's response, spin-polarised): 8.5 min on 32 vCPUs (Intel Xeon).", "Together these used 17 vCPU-hours."]}}